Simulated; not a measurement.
{"formula": "K4BaV6O18", "space_group": "R3c", "property": "elastic stiffness", "method": {"name": "r²SCAN, from the stresses under strains of about 1% with the atoms relaxed, at 0 K", "program": "dft", "known_error": "In our tests of r²SCAN on semiconductors and insulators without moments, the bulk modulus was typically 6% from the measured one (167 crystals), and the shear modulus 4%, mostly too high (57)."}, "notes": ["The constants are the independent ones, in Voigt's notation, with x along a and y in the plane of a and b.", "The first three moduli are a polycrystal's, as Hill's means of Reuss's and Voigt's bounds, and they give the sound speeds and the Debye temperature. The hydrostatic bulk modulus is a single crystal's, in the limit of zero pressure. The minimum conductivity is Cahill's estimate of what vibrations alone would carry in the same solid fully disordered, at high temperature, and isn't the crystal's.", "An elastically stable crystal can still have unstable vibrations.", "The remaining notes are on the crystal's structure and ground state.", "In a chromate or an alkali metal's vanadate, the gap in r²SCAN can be too wide, as four were by 15 to 23% in our tests."], "values": {"bulk_modulus_GPa": 28.2, "shear_modulus_GPa": 15.2, "young_modulus_GPa": 38.7, "poisson_ratio": 0.27, "elastically_stable": true, "elastic_constants_GPa": {"C11": 54.1, "C12": 18.1, "C13": 16.9, "C33": 43.1, "C44": 13.0, "C14": -1.0}, "density_g_per_cm3": 2.95, "hydrostatic_bulk_modulus_GPa": 28.0, "bulk_modulus_bounds_GPa": [28.0, 28.3], "shear_modulus_bounds_GPa": [15.0, 15.4], "universal_anisotropy_index": 0.15, "bulk_over_shear_modulus": 1.85, "young_moduli_along_x_y_z_GPa": [44.6, 44.6, 35.2], "linear_compressibilities_along_x_y_z_per_TPa": [10.3, 10.3, 15.1], "longitudinal_sound_speed_km_per_s": 4.05, "transverse_sound_speed_km_per_s": 2.27, "mean_sound_speed_km_per_s": 2.53, "debye_temperature_K": 291, "minimum_lattice_thermal_conductivity_W_per_m_K": 0.72}, "structure": {"cell": {"a": 13.559, "c": 18.81}, "sites": [["K", "6a", 0, 0, 0], ["K", "18b", -0.0037, 0.4191, 0.0009], ["Ba", "6a", 0, 0, 0.2604], ["V", "18b", 0.0613, 0.2398, 0.1454], ["V", "18b", 0.1389, 0.4109, 0.5196], ["O", "18b", -0.004, 0.343, 0.4881], ["O", "18b", 0.0167, 0.4896, 0.2519], ["O", "18b", 0.0272, 0.1545, 0.8833], ["O", "18b", 0.1061, 0.5494, 0.3869], ["O", "18b", 0.1445, 0.0324, 0.1181], ["O", "18b", 0.1999, 0.4254, 0.9541]], "relaxed_in": "r²SCAN", "starting_structure": "a calculated one from the Materials Project"}, "ground_state": {"method": "r²SCAN", "program": "dft", "energy_above_hull_meV_per_atom": 4, "magnetic_order": "none"}, "run_times": {"this_property": ["r²SCAN relaxation in a fixed cell for the elastic constants, 5 runs (58 atoms, 3×3×3 k-mesh): from 67 s (4 steps) to 4.0 min (8 steps) on 16 vCPUs (Intel Xeon), summing to 13 min."]}}